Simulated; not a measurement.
{"formula": "Pb(OH)I", "space_group": "Pnma", "property": "point defect", "of": {"defect": "I vacancy"}, "method": {"name": "HSE06 supercell at one k-point, with the atoms held where r²SCAN left them after a search in PBEsol, and corrected for its size", "program": "VASP 6.6.1, with our DFT code for the band gap and the permittivities, and pydefect 0.10.1 for the correction", "known_error": "Seven anion vacancies' levels were 0.5 eV from measured ones on average."}, "notes": ["Charges from +3 to −1 were calculated, in a supercell of 64 atoms whose images lie 11.6 Å apart. There, at one mean-value k-point, away from Γ, VASP relaxed 14 defect structures with PBEsol, and then, with r²SCAN, the best at each charge that the defect held. A relaxation stops, often at its first step in the second functional, once it is predicted to gain under 4 meV more in the first or 8 meV in the second, and that gain is counted. One that runs out of steps may have up to 50 meV left. The size correction (after Kumagai and Oba) uses a static permittivity of 16 to 40 by axis.", "In such a compound of Pb, HSE06's gap may be too wide as well as too narrow, and the levels' depths err with it.", "The remaining notes are on the crystal's structure and ground state.", "The gap in r²SCAN is typically 20 to 30% too narrow, by our tests.", "With spin–orbit coupling a gap in r²SCAN is usually too narrow, so it needn't be nearer the real one than the gap without."], "caution": "Some of these results are doubtful; see the notes after them.", "structure": {"cell": {"a": 7.913, "b": 4.233, "c": 10.558}, "sites": [["Pb", "4c", 0.1803, 0.25, 0.0794], ["O", "4c", 0.3858, 0.25, 0.4656], ["H", "4c", 0.3145, 0.25, 0.3911], ["I", "4c", 0.4483, 0.25, 0.819]], "relaxed_in": "r²SCAN", "starting_structure": "a calculated one from the Materials Project"}, "values": {"host_band_gap_eV": 3.68, "stable_charges": null, "transition_levels": [{"charges": "+1/-1", "above_valence_band_eV": null, "below_conduction_band_eV": null}]}, "ground_state": {"method": "r²SCAN", "program": "our DFT code", "energy_above_hull_meV_per_atom": 0, "magnetic_order": "none"}, "notes_on_the_results": {"notes": ["VASP then ran HSE06 on four of the defect's structures and on the perfect cell, with the atoms held. Those are the states that were stable in r²SCAN or might become so, and the hybrid hasn't tested any other charge. The valence-band top is the perfect cell's highest level, moved by r²SCAN's step from its k-point to the true top, and the gap of 3.7 eV is HSE06's by our DFT code. These values leave out spin–orbit coupling, which narrows the ground state's gap by 0.61 eV.", "The study in r²SCAN has these doubts. A separate search, for the crystal's doping limits, found this defect lower, with a formation energy at the valence-band top of 7.93 eV at a charge of −2, 11.08 eV at −3 and 13.43 eV at −4. So which charges are stable isn't settled, nor is any level or energy that this undercuts. The hybrid ran only on its structures, so a level beside a charge of 0, −1, −2, −3 and −4 isn't settled here either.", "As the Fermi level rises through the gap, the defect's charge seems to go from +1 to −1. (+1/−1) isn't settled: at a charge of 0, the study in r²SCAN, with self-interaction taken out, traps its electron, and the hybrid binds it less than that study does, and by under 0.6 eV if at all, on a structure from that study. Whatever that state's energy, the charges +1 and −1 cross 3.01 eV above the valence-band top and 0.68 eV below the conduction-band bottom, so the donor level is at least that deep. The charge of −1 may not be stable at all, since the state at a charge of 0 may lie lower.", "Counting from the valence-band top, the study from r²SCAN's energies, in the same gap, has (+1/0) at 2.81 eV; (0/−1) unsettled at 3.16 eV. That study's energy at a charge of 0 isn't plain r²SCAN's, whose self-interaction tends to spread a carrier. The trapped electron's energy is taken from its orbital, as calculated in the same structure without that carrier.", "At a charge of +1, its 4 nearest H (at first 3.06 to 3.59 Å away) move by under 0.05 Å on average, its 3 nearest Pb (at first 3.46 Å away) move about 0.2 Å outwards, and its 2 nearest O (at first 3.72 Å away) move about 0.05 Å inwards. At a charge of −1, its 4 nearest H (at first 3.06 to 3.59 Å away) move about 0.1 Å outwards, its 3 nearest Pb (at first 3.46 Å away) move by up to 0.1 Å outwards and 0.7 Å inwards, and its 2 nearest O (at first 3.72 Å away) move by under 0.05 Å on average.", "With self-interaction taken out, the study in r²SCAN traps an electron 0.87 eV from the conduction-band bottom, at a charge of 0. Methods can differ by half an eV or more on such a carrier, even on one structure.", "These further numbers aren't settled. A state at a charge of 0 isn't counted, since a carrier is bound less than in r²SCAN with its self-interaction taken out. If it is counted, then by HSE06's own states, at +1, 0 and −1, the metastable (+1/0) lies 0.49 eV below the conduction-band bottom."]}, "run_times": {"this_property": ["Our DFT code, r²SCAN single point, 2 runs (16 atoms): 11 s (36 k-points) and 21 s (120 k-points) on 4 vCPUs (AMD EPYC).", "Our DFT code, HSE06 single point with band energies (16 atoms, 20 k-points, bands at 7 k-points): 1.8 min on 16 vCPUs (AMD EPYC).", "Our DFT code, r²SCAN single point with band energies (16 atoms, 72 k-points, bands at 4 k-points): 24 s on 4 vCPUs (Intel Xeon).", "Our DFT code, r²SCAN DFPT Γ-point phonons, permittivity and Born charges with their ground state (16 atoms, 36 k-points, further k-points of its own for the field's response): 91 s on 16 vCPUs (Intel Xeon).", "Our DFT code, r²SCAN DFPT Γ-point phonons with their ground state (16 atoms, 120 k-points): 77 s on 16 vCPUs (Intel Xeon).", "pydefect, finite-size charge corrections, 21 runs: 2 to 4 s each on 4 vCPUs, summing to 53 s.", "Its runs, timed or not, include those on the perfect crystal, and the semilocal search for the defect's structures."]}}